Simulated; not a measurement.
{"property": "capture of carriers at a defect's level", "host": "monoclinic HfO₂", "formula": "HfO2", "space_group": "P2_1/c", "defect": "Ta on a site of Hf next to an interstitial N", "symbol": "Ta_Hf–N_i", "level": "(-2/-3)", "method": "Every value is calculated by DFT, and not measured, in our plane-wave PAW DFT code. Each is under its method's name: the screened hybrid HSE06; DD-r²SCAN, which is r²SCAN with a share of 1/ε∞ = 0.22 of unscreened exact exchange; the middle-range hybrid HISS; or plain r²SCAN, whose gap is too narrow. The cell has 144 sites, on r²SCAN's lattice, with one mean-value k-point and smooth cutoffs centred on 510 eV (HSE06 and HISS) and 540 eV (DD-r²SCAN and r²SCAN). Each charge's start came from a search of many sites, shapes and spins in r²SCAN and HSE06, on an earlier build. HSE06 relaxed those starts. To find two states that a downhill path joins, one charge's structure is then given the other charge and relaxed. Each method relaxed both states at those spins, and followed each along the line through the minima, with closed shells kept unpolarised. Lower electronic states were searched for at both minima's structures, and not at the other points. The points take a looser SCF tolerance than the default, which moved a test's energy by under 0.2 meV. Where the carrier leaves its orbital on the defect, the difference of the two curves is extended as a straight line. Levels have Kumagai and Oba's correction (Phys. Rev. B 89, 195205), and count from that method's own band edges. The ions beyond the cell are added, as a second vibration that a point charge displaces, to the relaxation energies, Huang–Rhys factors, light, barriers and cross-sections. Cross-sections follow Alkauskas, Yan and Van de Walle (Phys. Rev. B 90, 075202), on each method's anharmonic curves. All take HSE06's electron–phonon coupling with the bands within 26 meV of the edge, uncorrected for the cell's charge, and a point charge's Sommerfeld factor at HSE06's harmonic mean mass. That analysis is by our own code. There is no spin–orbit coupling, dispersion term, vibrational entropy or narrowing of the gap by vibrations.", "lab_check": {"result": "This kind missed most of the marks that were set before it was compared with measurements. Only its levels passed. The figures are HSE06's, mostly for Si, Ge and GaN, and no gate oxide or silicon nitride was checked.", "levels": "Passed in HSE06 and DD-r²SCAN, and missed in the other two. 55 of 57 were found, and missed by 0.13 eV on average (10% of the gap), and by up to 0.67. DD-r²SCAN's missed by 0.13, HISS's by 0.18 and r²SCAN's by 0.28. Differences within a host missed by 0.14 eV, which is 90% of their mean size, though those over 0.2 eV had the right sign in 93% of pairs. The only three in oxides (Ga₂O₃ and ZnO) were all about 0.4 eV too shallow (34 to 71% of their depth). HSE06's gaps of GaN and AlN are 8% too narrow, and the other hybrids' 5 to 16% too wide. Oxides' gaps may be further off.", "relaxation_energies": "Missed. 20 were too large by 0.17 eV on average (53% of the measured mean), as an offset and not a factor, and the other hybrids' were larger still. In GaN about 0.07 eV of that comes from how the measured ones are defined. Changes within a host were good to 28%, and those over 0.1 eV had the right sign in 96% of pairs. Ten phonon energies were 37% too low, largely as they leave out the ions beyond the cell.", "light": "Missed. All 16 energies were too low, by 0.45 eV on average (17%; DD-r²SCAN's missed by 12% and HISS's by 11%) and by up to 1.3 in ZnO, though changes over 0.2 eV within a host all had the right sign. Ten widths in GaN were within 11% on average, but their order was unreliable.", "cross_sections": "Missed badly. 30 of 44 got a value. The 16 that release under three times their relaxation energy were off by a median factor of 10, and by up to 10⁵. The other 14 were off by a median factor of about 6,000, and by up to 10¹⁰ or more, nearly all too low, as were all 7 at attractive centres.", "barriers": "Missed. The cross-sections' own had a value for only 11, which missed by 0.02 eV on average, or as much as their size. Of the 16 classical barriers on the curves, 8 were under 0.1 eV, and the rest were 0.12 to 2.3 eV. So a high barrier or a small cross-section here doesn't show that the real capture is slow."}, "known_error": "A random sample, of 69 levels of 25 defects, was repeated in HSE06 in a cell about twice as large, at one k-point. In gaps over 2 eV the levels moved by 0.3% of the gap on average, the relaxation energies by 1.5% of their mean and the barriers by 5% of theirs. In narrower gaps those were 1.3%, 7% and 27%, the last mostly in a few cases. Cross-sections typically moved under twofold, but at worst by over 10⁵ (in Ge). By the later, fuller set of those repeats, about one in nine distances between the minima, and one in seven Huang–Rhys factors, moved by 10% or more. Searching 26 crossings in all coordinates changed their barriers by about 20% of their mean, and lowered 5 by over 0.1 eV. In a small cell, VASP's HSE06 repeated 172 sums of the two relaxation energies to 0.3% of their mean in the wider gaps, and to 0.5% in the narrower. In one more it ended in another electronic state, and was 55% higher. A barrier that rests on an extended curve is rough. Searching 61 defects again, with three times the random moves, found a lower state at 7 of their 183 stable charges (4%).", "definitions": "Q is the mass-weighted distance along the straight line from the higher charge's minimum (x = 0) to the lower's (x = 1). A charge's relaxation energy is its energy at the other's structure above its own minimum. Its phonon energy is from the cell's curvature along Q about that minimum, and its Huang–Rhys factor counts the phonons in its relaxation. A barrier on the curves is the least classical energy at which the two states meet, with the carrier at its band's edge. Tunnelling or a crossing off the line can make a real activation energy far lower, and a repulsive centre's field adds to it. Marcus's is (released − λ)²/4λ, for the mean relaxation energy λ, where the two are within twofold. A capture is inverted if it releases more than the final charge's relaxation energy. Light's energies are vertical ones, between the level and that band's edge. They're given where they lie in the gap and both charges keep the carrier on the defect, and don't show that it glows. A width is at half height, for a Gaussian. It takes one vibration along the line for all those in the cell, and so is narrower than they would give wherever soft and stiff ones both take part. A cross-section is for direct capture by many phonons alone, into one final structure, and is the coefficient over √(3kT/m), with the density-of-states mass. It leaves out capture through excited or hydrogen-like states, other vibrations, Auger capture and light, so a real one can be far larger. The carrier is taken to be in its band, though many oxides trap holes by themselves. A host's atom between the sites, with an empty site beside it, has sometimes just swung aside by about 1 Å, with its bonds whole. A small v is a vacancy.", "notes_with_values_in_HSE06_unless_they_name_another_method": ["In this host HSE06 traps a hole with no defect, about 0.11 eV from its band's edge. So a defect binds one only by as much as its level is deeper than that.", "Some of these results are doubtful; see the notes after them."], "band_gap_eV": {"HSE06": 5.72, "DD-r²SCAN": 6.58, "HISS": 6.58, "r²SCAN": 4.59}, "level_above_valence_band_eV": {"HSE06": 5.18, "DD-r²SCAN": 5.57, "HISS": 5.71, "r²SCAN": 4.44}, "distance_between_the_minima_u½Å": {"HSE06": 3.01, "DD-r²SCAN": 3.47, "HISS": 3.11, "r²SCAN": 2.94}, "longest_move_of_an_atom_Å": {"HSE06": 0.12, "DD-r²SCAN": 0.15, "HISS": 0.12, "r²SCAN": 0.13}, "part_of_each_relaxation_energy_from_ions_beyond_the_cell_eV": 0.28, "states": [{"charge": -2, "net_spin_μB": 0, "structure_in_HSE06": "One O lies between the sites, with 3 Hf at 2.05 to 2.23 Å, 4 O at 2.39 to 2.63 Å and 1 N at 2.45 Å. One N lies between the sites, with 1 Ta at 1.92 Å, 3 Hf at 2.16 to 2.38 Å and 6 O at 2.40 to 2.71 Å. One Ta lies on a 7-fold site of Hf, with 1 N at 1.92 Å and 6 O at 1.95 to 2.35 Å. A 3-fold site of O is empty, 1.38 Å from the O, 1.12 Å from the N and 2.07 Å from the Ta.", "relaxation_energy_eV": {"HSE06": 0.93, "DD-r²SCAN": 0.99, "HISS": 1.01, "r²SCAN": 0.87}, "phonon_energy_meV": {"HSE06": 26, "DD-r²SCAN": 24, "HISS": 27, "r²SCAN": 25}, "Huang_Rhys_factor": {"HSE06": 28.0, "DD-r²SCAN": 33.0, "HISS": 31.0, "r²SCAN": 27.0}}, {"charge": -3, "net_spin_μB": 1, "structure_in_HSE06": "One O lies between the sites, with 3 Hf at 2.04 to 2.19 Å, 4 O at 2.38 to 2.60 Å and 1 N at 2.51 Å. One N lies between the sites, with 1 Ta at 2.10 Å, 3 Hf at 2.12 to 2.23 Å and 6 O at 2.38 to 2.71 Å. One Ta lies on a 7-fold site of Hf, with 6 O at 1.98 to 2.32 Å and 1 N at 2.10 Å. A 3-fold site of O is empty, 1.41 Å from the O, 1.15 Å from the N and 2.14 Å from the Ta. Of the host's other atoms, these have drawn together: Hf–Hf from 3.91 to 3.28 Å.", "relaxation_is_a_rough_one_from_an_extended_curve_in": "r²SCAN", "relaxation_energy_eV": {"HSE06": 0.93, "DD-r²SCAN": 1.03, "HISS": 1.05, "r²SCAN": 0.82}, "phonon_energy_meV": {"HSE06": 24, "DD-r²SCAN": 23, "HISS": 25, "r²SCAN": 23}, "Huang_Rhys_factor": {"HSE06": 30.0, "DD-r²SCAN": 36.0, "HISS": 34.0, "r²SCAN": 26.0}}], "electron_capture": {"reaction": "Ta_Hf–N_i(-2) + e⁻ → Ta_Hf–N_i(-3)", "centre": "repulsive", "energy_released_eV": {"HSE06": 0.54, "DD-r²SCAN": 1.01, "HISS": 0.86, "r²SCAN": 0.15}, "barrier_on_the_curves_eV": {"HSE06": 0.04, "DD-r²SCAN": 0.0, "HISS": 0.01}, "Marcus's_barrier_eV": {"HSE06": 0.04, "DD-r²SCAN": 0.0, "HISS": 0.01, "r²SCAN": 0.14}, "absorbed_light_that_frees_the_carrier_eV": {"HSE06": 1.48, "DD-r²SCAN": 1.99, "HISS": 1.88, "r²SCAN": 1.02}, "doubts_on_the_cross_section": "With the coupling at Ta_Hf–N_i(-2) instead, HSE06 gives 7.4e-20 cm².", "direct_multiphonon_cross_section_at_300_K_cm²": {"HSE06": 1.3e-18, "DD-r²SCAN": 8.8e-18, "HISS": 4.9e-18, "r²SCAN": 1.9e-20}, "its_range_among_the_hybrids_in_decades": 0.8, "in_HSE06": {"coupling_eV_per_u½Å": 0.041, "coupling_taken_at": "Ta_Hf–N_i(-3)", "Sommerfeld_factor_at_300_K": 0.00016, "coefficient_at_300_K_cm³_per_s": 1.2e-11, "cross_section_cm²": {"150 K": 6.9e-20, "450 K": 5.2e-18}, "its_activation_energy_near_300_K_eV": 0.1}}, "hole_capture": {"reaction": "Ta_Hf–N_i(-3) + h⁺ → Ta_Hf–N_i(-2)", "centre": "attractive", "energy_released_eV": {"HSE06": 5.18, "DD-r²SCAN": 5.57, "HISS": 5.71, "r²SCAN": 4.44}, "barrier_on_the_curves_eV": {"HSE06": "over 2.5", "DD-r²SCAN": "over 2.5", "HISS": "over 2.5", "r²SCAN": "over 2.5"}, "Marcus's_barrier_eV": {"HSE06": "over 2.5", "DD-r²SCAN": "over 2.5", "HISS": "over 2.5", "r²SCAN": "over 2.5"}, "emitted_light_eV": {"HSE06": 4.24, "DD-r²SCAN": 4.59, "HISS": 4.7, "r²SCAN": 3.56}, "its_width_at_0_K_eV": {"HSE06": 0.46, "DD-r²SCAN": 0.45, "HISS": 0.47, "r²SCAN": 0.45}, "doubts_on_the_cross_section": "In HSE06 the capture releases over three times its relaxation energy, where one vibration gives far too little, and other routes usually take over. The coupling along the line is very weak, as it is where symmetry forbids it, so other vibrations, or a band just past the edge, may carry the capture. An attractive centre often captures much faster through its hydrogen-like states.", "direct_multiphonon_cross_section_at_300_K_cm²": {"HSE06": "under 1e-24", "DD-r²SCAN": "under 1e-24", "HISS": "under 1e-24", "r²SCAN": "under 1e-24"}, "in_HSE06": {"coupling_eV_per_u½Å": 0.0029, "coupling_taken_at": "Ta_Hf–N_i(-2)", "Sommerfeld_factor_at_300_K": 45.0}}, "agreement_between_methods": {"the_level_lies": {"in the gap's upper half": "HSE06, DD-r²SCAN, HISS and r²SCAN"}, "the_lower_barrier_on_the_curves_is": {"the electron's": "HSE06, DD-r²SCAN, HISS and r²SCAN"}, "the_electron's_capture_is": {"not inverted": "HSE06, DD-r²SCAN, HISS and r²SCAN"}, "the_hole's_capture_is": {"inverted": "HSE06, DD-r²SCAN, HISS and r²SCAN"}, "range_of_λ_among_the_hybrids_as_percent_of_its_mean": 10}, "atoms_in_HSE06": {"orbital_that_takes_the_carrier": "By Löwdin's projections at x = 0.5 and one k-point, which can make like atoms differ, it has 65% on Ta1 (mostly d), and 1% on the half of the atoms that is furthest from the defect.", "bonds_and_near_distances_that_change_most_Å_from_-2_to_-3": ["Hf4–O11 2.420 → 2.600", "N1–Ta1 1.919 → 2.098", "Hf1–O9 2.475 → 2.638", "Hf4–N1 2.379 → 2.229", "Hf1–O10 2.451 → 2.579", "Hf1–N1 2.260 → 2.142"], "columns": "atom | place at x = 0, in Å from the defect's middle | move to x = 1, in Å | moments at x = 0 and 1, in μB | Bader charges likewise", "nearest_atoms": ["O1 | -0.20 -0.43 1.60 | -0.04 0.00 0.02 | 0.00 0.03 | -1.34 -1.34", "N1 | 0.50 0.79 -0.41 | 0.06 0.04 0.01 | 0.00 0.02 | -1.62 -1.69", "Ta1 | -0.48 -0.41 -1.55 | -0.05 -0.10 -0.04 | 0.00 0.66 | 2.94 2.59", "Hf1 | 1.59 -0.85 0.70 | -0.08 0.07 -0.05 | 0.00 0.05 | 2.72 2.67", "Hf2 | -0.86 1.50 1.10 | 0.03 -0.01 -0.04 | 0.00 0.01 | 2.71 2.69", "O2 | 0.78 0.45 -2.77 | -0.03 0.04 0.02 | 0.00 0.03 | -1.31 -1.32", "O3 | 0.97 -1.69 -1.17 | 0.04 -0.02 -0.03 | 0.00 0.01 | -1.33 -1.34", "O4 | -2.10 0.44 -0.61 | -0.02 0.01 0.01 | 0.00 0.02 | -1.39 -1.40", "O5 | -1.65 0.48 -3.15 | -0.07 0.01 -0.04 | 0.00 0.01 | -1.39 -1.40", "Hf3 | -1.29 -0.56 3.54 | 0.00 0.01 0.00 | 0.00 0.00 | 2.76 2.76", "O6 | -1.21 -2.03 -2.98 | -0.01 -0.03 -0.01 | 0.00 0.02 | -1.41 -1.41", "O7 | -1.60 -2.10 -0.37 | -0.03 -0.05 0.01 | 0.00 0.02 | -1.40 -1.40", "Hf4 | 2.09 1.80 -1.87 | -0.07 -0.04 0.06 | 0.00 0.03 | 2.76 2.72", "O8 | -0.40 1.27 3.27 | 0.00 0.01 0.01 | 0.00 0.00 | -1.34 -1.35", "O9 | 3.04 -2.05 2.31 | 0.03 -0.03 0.02 | 0.00 0.00 | -1.41 -1.41", "O10 | 3.40 -2.14 -0.35 | 0.05 -0.01 -0.02 | 0.00 0.00 | -1.42 -1.41", "O11 | 3.85 3.08 -2.93 | 0.06 0.04 -0.04 | 0.00 0.00 | -1.41 -1.41"]}, "curves_in_HSE06": {"columns": "x | Q in u½Å | the cell's energy in eV above its own minimum, of Ta_Hf–N_i(-2) | of Ta_Hf–N_i(-3). Brackets mark a point that the curve leaves out, as one charge's electrons are changing their state there or before it, and a dash one that wasn't obtained.", "points": ["-1.65 | -4.96 | 2.638 | –", "-1.26 | -3.80 | 1.432 | –", "-0.87 | -2.61 | 0.627 | –", "-0.45 | -1.35 | 0.157 | (1.156)", "0.00 | 0.00 | 0.000 | 0.649", "0.25 | 0.75 | 0.044 | 0.365", "0.50 | 1.50 | 0.171 | 0.162", "0.75 | 2.26 | 0.374 | 0.040", "1.00 | 3.01 | 0.650 | 0.000", "1.47 | 4.41 | 1.349 | 0.140", "1.96 | 5.90 | 2.354 | 0.606", "2.45 | 7.38 | 3.636 | 1.412", "2.95 | 8.87 | 5.263 | 2.618"]}, "host_crystal": {"primitive_cell_Å": ["5.1136 0.0000 -0.0068", "0.0000 5.1816 0.0000", "-0.8647 0.0000 5.2237"], "supercell_matrix": [[-1, 2, -1], [1, 2, 1], [2, -1, -1]], "nearest_image_Å": 12.4, "means_over_directions_in_r²SCAN": {"optical_permittivity": 4.55, "static_permittivity": 17.6, "mean_longitudinal_optical_phonon_meV": 83}, "masses_of_one_band_and_valley_in_HSE06": {"electron": {"density_of_states": 1.6, "harmonic_mean": 1.3}, "hole": {"density_of_states": 3.1, "harmonic_mean": 2.7}}}, "notes_on_the_results": {"notes_with_values_in_HSE06_unless_they_name_another_method": ["This Ta_Hf–N_i(-2) lies 0.14 eV above the lowest that was found at that charge, and so is metastable. The level between the two charges' lowest states is at 5.32 eV from the valence band's edge.", "The search for starts, in HSE06 or r²SCAN, met a state well under its own lowest Ta_Hf–N_i(-2), at this charge or another, in which the host had rearranged further or another defect had formed. That state wasn't taken as a start."]}, "run_times": ["HSE06 relaxation and search for lower electronic states in our DFT code, 4 runs (145 atoms): 40 to 45 s each on one H100.", "HSE06 in our DFT code: both charges' relaxations, the points of both curves, and the searches for lower electronic states (145 atoms): 258 s on one H100.", "HSE06 relaxation of the perfect supercell, and band edges in the primitive cell, in our DFT code (144 atoms): 19 s on one H200.", "HSE06 electron–phonon couplings with the band edges in our DFT code (145 atoms): 185 s on one H100.", "DD-r²SCAN in our DFT code: both charges' relaxations, the points of both curves, and the searches for lower electronic states (145 atoms): 362 s on one H100.", "DD-r²SCAN relaxation of the perfect supercell, and band edges in the primitive cell, in our DFT code (144 atoms): 17 s on one H200.", "HISS in our DFT code: both charges' relaxations, the points of both curves, and the searches for lower electronic states (145 atoms): 335 s on one H100.", "HISS relaxation of the perfect supercell, and band edges in the primitive cell, in our DFT code (144 atoms): 49 s on one H200.", "r²SCAN in our DFT code: both charges' relaxations, the points of both curves, and the searches for lower electronic states (145 atoms): 1,127 s on 32 vCPUs (Intel Xeon 6975P-C).", "r²SCAN relaxation of the perfect supercell, and band edges in the primitive cell, in our DFT code (144 atoms): 20 s on 32 vCPUs (AMD EPYC)."]}